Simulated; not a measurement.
{"formula": "ScMnFe", "space_group": "Imma", "property": "magnetocrystalline anisotropy and orbital moments", "method": {"name": "r²SCAN with spin–orbit coupling, in the projected form, by second variation, summed by tetrahedra, without the spins' canting", "program": "dft", "known_error": "On 20 ferromagnetic metals in our tests, given their measured structures and orders, it had the measured easy direction for 16 and the anisotropy constant within a factor of two for 10, but another order can reverse its sign. r²SCAN has no unique form for spins that can tilt. On 60 random magnets with small cells, in the DFT code but with smearing, older PAW data and coarser k-meshes, the spin–orbit part in its multicollinear form, which we trust less, differed from the projected form's by a median of 21%, and had the other sign for 6."}, "notes": ["In the calculated order, spins are opposed in all of the Mn–Mn pairs at 2.52 Å and in none of the Fe–Fe pairs at 2.53 Å. The real crystal's pattern can be another.", "The anisotropy is for 0 K, and includes the dipolar energy. We haven't tested the orbital moments against measurements.", "The remaining notes are on the crystal's structure and ground state.", "r²SCAN puts the magnetic metals Cr, Fe and Co too low in energy beside many of their compounds, so one that has been made can seem unstable, most of all where that element is among its competing phases.", "r²SCAN can give a metal moments that are too large, or that the real one lacks, and can choose the wrong order.", "r²SCAN's large moments on Mn made several metals' volumes over 5% too large in our tests."], "caution": "The crystal's structure or ground state is in some doubt; see the notes after the results.", "values": {"anisotropy_constant_MJ_per_m3": 0.25, "anisotropy_energy_meV_per_magnetic_atom": 0.037, "easy_axis": "c", "hard_axis": "a", "direction_is_clear_of_the_k_point_error": true, "orbital_moments_μB": {"spins along c": {"Mn": 0.01, "Fe": 0.05}, "spins along b": {"Mn": 0.008, "Fe": 0.046}}}, "structure": {"cell": {"a": 5.038, "b": 5.055, "c": 7.321}, "sites": [["Sc", "4e", 0, 0.25, 0.626], ["Mn", "4c", 0.25, 0.25, 0.25], ["Fe", "4a", 0, 0, 0]], "relaxed_in": "r²SCAN", "starting_structure": "a calculated one from the Alexandria database"}, "ground_state": {"method": "r²SCAN", "program": "dft", "energy_above_hull_meV_per_atom": 91, "magnetic_order": "antiferromagnetic"}, "notes_on_the_results": {"notes": ["Spin–orbit coupling is added to the collinear state by second variation. In r²SCAN the spin moments within atomic spheres are Sc ±0.14, Mn ±3.20, Fe ±2.41 μB. The magnetic atoms are taken to be those of Mn and Fe.", "The easiest direction is c. Spins along b cost 0.0367 meV per magnetic atom more, and along a, the hardest, 0.0458. The barrier between the first two is K = 0.253 MJ/m³, to within about 0.011 from the k-points and how they are summed.", "In meV per magnetic atom, the energy along b less that along c is made of +0.074 from spin–orbit coupling in second variation with smearing, −0.001 from removing the smearing and −0.036 from the dipolar fields between the atoms (without a sample's shape). Half the change in each element's spin–orbit energy is Sc −0.006, Mn +0.014, Fe +0.065. That splits what two elements cause together equally between them, and would add up to the first part if second order were exact.", "Orbital moments are means over a site's atoms, projected on orthogonalised (Löwdin) atomic orbitals, in second variation, and positive where parallel to the atom's spin.", "The dipolar part is summed over the spin density of the run without spin–orbit coupling. It leaves out each atom's field on itself, taking an atom to be all the points that lie nearest to it. With touching spheres as the atoms, it would be −0.037 meV per magnetic atom, in place of −0.036.", "In its projected form, r²SCAN sees the spin density only along the direction that is being tested, so a tilt of the spins away from that direction has no exchange field. Symmetry lets the spins cant when they lie along some of these directions. The projected form leaves out the energy of that canting, which can exceed the whole anisotropy, and reverse its sign.", "The finest k-mesh has 1,728 points. The directions' energies are summed on it by tetrahedra, which have no smearing but converge more slowly with the k-mesh. The density, the spin and orbital moments and the elements' shares have a Gaussian smearing of 0.1 eV. The PAW data and the cutoff, of 561 eV, are the defaults of the DFT code.", "The remaining notes are on the crystal's structure and ground state.", "In its magnetic order, a distortion shifts atoms by up to 0.08 Å, which is averaged out in the structure that is given."]}, "run_times": {"this_property": ["r²SCAN single point (12 atoms, 216 k-points, spin-polarised): 37 s on 4 vCPUs (Intel Xeon).", "NumPy and SciPy, dipolar sum over the spin density: 4 s on 4 vCPUs (Intel Xeon).", "r²SCAN single point with force-theorem magnetic anisotropy, continued from the converged state (12 atoms, 216 k-points, 1,728-point k-mesh for the non-self-consistent bands, spin-polarised): 12 min on 4 vCPUs (Intel Xeon).", "Together these used 49 vCPU-minutes."]}}